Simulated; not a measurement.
{"formula": "ZnMnCl4", "space_group": "P2/m", "property": "effective masses", "method": {"name": "r²SCAN+U+rVV10 without spin–orbit coupling or phonons, as the bare bands' conductivity masses, averaged over each edge's carriers at 300 K", "program": "The DFT code and BoltzTraP2 26.3.1"}, "notes": ["The layers lie in the ab plane.", "A carrier's mass is the harmonic mean over directions.", "The distance to the next band is the least at one k-point, among the states within 0.1 eV of the edge.", "The moments are held in their order, which a real crystal may have lost at 300 K. Another order, even of nearly the same energy, can halve or double a heavy mass.", "Values are capped at 50 mₑ. A heavier mass is only rough, and the interpolation's noise can make it far too light.", "These masses can depend strongly on the U, and with the same U two codes differed by a quarter in one of our tests. Real carriers in such a crystal may hop as small polarons, which are left out.", "The remaining notes are on the crystal's structure and ground state.", "In our tests on five chlorides and bromides, the gap in r²SCAN with a U was up to 1.5 eV too narrow.", "r²SCAN+U+rVV10 can choose the wrong magnetic order, or give one to a crystal that really has none."], "caution": "Some of these results are doubtful; see the notes after them.", "values": {"electron_mass_mₑ": 0.66, "electron_masses_by_direction_mₑ": {"along b": 0.54, "at 3° from a": 0.58, "at 3° from the normal to the ab plane": 1.0}, "electron_mass_within_layers_mₑ": 0.56, "electron_density_of_states_mass_mₑ": 0.74, "effective_density_of_conduction_states_at_300_K_per_cm3": 1.6e+19, "distance_to_the_next_conduction_band_of_its_spin_eV": 0.23, "hole_mass_mₑ": 3.3, "hole_masses_by_direction_mₑ": {"along b": 1.2, "along c": 19, "normal to the bc plane": "over 50"}, "hole_mass_within_layers_mₑ": 2.3, "hole_density_of_states_mass_mₑ": 7.8, "effective_density_of_valence_states_at_300_K_per_cm3": 5.4e+20, "distance_to_the_next_valence_band_of_its_spin_eV": 0.0}, "structure": {"cell": {"a": 6.266, "b": 3.609, "c": 6.173, "beta": 109.65}, "sites": [["Zn", "1a", 0, 0, 0], ["Mn", "1e", 0.5, 0.5, 0], ["Cl", "2m", 0.2454, 0, 0.7619], ["Cl", "2n", 0.2369, 0.5, 0.2355]], "relaxed_in": "r²SCAN+U+rVV10 (U = 1.7 eV on Mn)", "starting_structure": "a calculated one from the Open Quantum Materials Database"}, "ground_state": {"method": "r²SCAN+U+rVV10", "program": "dft", "energy_above_hull_meV_per_atom": 13, "magnetic_order": "antiferromagnetic"}, "notes_on_the_results": {"notes": ["Holes: 1.17 mₑ along b, 18.6 along c and 310 normal to the bc plane, with a harmonic mean of 3.28. Within the layers the mass runs from 1.17 mₑ along b to 100 along a, with a harmonic mean of 2.31, or 2.28 with the heavier counted as 50. Their density-of-states mass, with all bands and valleys, is 7.75 mₑ. At the edge's own wavevector, the next band of its spin lies 0.05 eV lower. Among the states within 0.1 eV of the edge, that vertical distance falls to zero.", "The magnetic cell is twice as large as the crystal's primitive cell. That folds the bands, so the next band can be the same one, brought from another wavevector."], "on_the_method": {"known_error": "We have no test on magnets or on bands as narrow as its holes', whose masses depend strongly on the functional and the U, and whose real carriers often hop as small polarons."}}, "run_times": {"this_property": ["r²SCAN+U+rVV10 single point with band energies, 7 runs (12 atoms, 150 k-points, spin-polarised): from 19 s (bands at 13 k-points) to 48 s (bands at 320 k-points) on 16 vCPUs, summing to 3.8 min.", "BoltzTraP2, band interpolation and Boltzmann transport (12 atoms, 8 bands, 589 irreducible k-points): 28 s on 4 vCPUs (AMD EPYC).", "Together these used 62 vCPU-minutes."]}}